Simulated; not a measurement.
{"formula": "CuHg2GaS4", "space_group": "I-4", "property": "band gap under pressure", "method": {"name": "r²SCAN, from cells of slightly less and more volume with the shape and atoms relaxed, at 0 K", "program": "dft", "known_error": "In our tests of r²SCAN on nine mostly stiff crystals without moments, the gap's dE/d ln V was on average 1.0 eV from the measured one and its dE/dP 7 meV per GPa, though a soft crystal's error per GPa can be many times that."}, "notes": ["The remaining notes are on the crystal's structure and ground state.", "The ground state's two gaps alone don't show whether spin–orbit coupling has inverted the bands.", "r²SCAN puts Cu's and Ag's filled d levels too high, so such a compound's gap is typically 0.6 to 1.1 eV too narrow, and can close."], "caution": "Some of these results are doubtful; see the notes after them.", "structure": {"cell": {"a": 5.661, "c": 10.972}, "sites": [["Cu", "2a", 0, 0, 0], ["Hg", "2b", 0, 0, 0.5], ["Hg", "2c", 0, 0.5, 0.25], ["Ga", "2d", 0, 0.5, 0.75], ["S", "8g", 0.2075, 0.2506, 0.8758]], "relaxed_in": "r²SCAN", "starting_structure": "a calculated one from the Alexandria database"}, "values": {"gap_slope_with_pressure_meV_per_GPa": 46.4, "gap_slope_with_log_volume_eV": -3.25, "least_direct_gap_slope_with_log_volume_eV": -3.25, "hydrostatic_bulk_modulus_GPa": 70.0}, "ground_state": {"method": "r²SCAN", "program": "dft", "energy_above_hull_meV_per_atom": 17, "band_gap_eV": 0.18, "band_gap_with_spin_orbit_eV": 0.14, "magnetic_order": "none"}, "notes_on_the_results": {"notes": ["With 1% less and more volume (steps of 0.01 in ln V), and the shape and atoms relaxed, the pressure changes by +0.72 and −0.68 GPa, which is a bulk modulus of 70.0 GPa. Each 1% of volume changes a by 0.30% and c by 0.39%.", "The r²SCAN gap changes by +33 meV when squeezed and by −32 meV when stretched, so dE/d ln V is −3.25 eV and dE/dP is 46.4 meV per GPa.", "The gap stays direct, so the least direct gap has nearly the same slope.", "Spin–orbit coupling may invert the bands, and these values, which leave it out, could then be far off."]}, "run_times": {"this_property": ["r²SCAN relaxation in a fixed cell, 5 runs (8 atoms, 245 k-points): from 8 s to 24 s (both of those: 1 step) on 16 vCPUs, summing to 84 s.", "r²SCAN single point with band energies, 3 runs (8 atoms, 128 k-points): from 16 s (bands at 97 k-points) to 19 s (bands at 126 k-points) on 4 vCPUs (AMD EPYC), summing to 54 s.", "Together these used 26 vCPU-minutes."]}}